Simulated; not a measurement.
{"material": "amorphous Sb₁₁Se₈₉", "nominal_atomic_percent": {"Sb": 11.0, "Se": 89.0}, "how_its_cells_were_made": "A learned potential (a NEP) made 4 melts of about 100 atoms. Molecular dynamics on the forces of r²SCAN+rVV10, by our DFT code at Γ and a low cutoff, cooled them from 1200 to 300 K at 14 K/ps, under 0.3 GPa. The same functional and build, without spin, then relaxed each glass's atoms and volume at 0 K. The load was chosen to bring six trial glasses near their measured densities when a learned potential cooled them. So fast a quench leaves more disorder than a real glass has, and keeps some of its melt's bonds. The composition may really crystallise or unmix.", "cell": "Number 3 of 4. One cell's values scatter about the glass's.", "atoms_in_the_cell": {"Sb": 12, "Se": 91}, "structure": {"method": "A quench on DFT's forces, last relaxed in r²SCAN+rVV10 by our DFT code.", "cubic_cell_side_angstrom": 14.699, "positions_angstrom": {"Sb": [[3.86, 3.73, 2.54], [8.74, 9.48, 1.8], [6.27, 12.67, 13.04], [5.46, 1.36, 7.71], [1.4, 14.43, 5.75], [2.67, 10.9, 9.11], [13.62, 10.34, 10.4], [1.39, 9.03, 2.31], [2.2, 11.21, 12.98], [2.9, 3.52, 10.31], [12.35, 12.94, 5.65], [5.4, 12.94, 4.83]], "Se": [[10.57, 3.37, 8.33], [3.16, 13.25, 14.38], [14.05, 4.27, 12.92], [13.73, 11.95, 3.67], [9.65, 3.4, 2.48], [5.7, 7.5, 9.16], [1.34, 9.21, 10.59], [0.08, 6.98, 6.95], [10.52, 1.26, 5.32], [14.38, 12.08, 12.95], [10.99, 10.97, 1.76], [7.07, 2.38, 4.21], [6.62, 9.77, 6.6], [1.05, 8.82, 5.85], [8.03, 12.11, 0.12], [6.95, 8.6, 13.29], [7.45, 0.71, 2.4], [8.83, 0.49, 13.34], [12.29, 8.22, 11.16], [0.54, 12.37, 8.62], [1.79, 0.34, 3.25], [2.98, 12.2, 1.81], [7.01, 4.81, 6.89], [4.97, 10.35, 5.02], [7.27, 13.1, 6.68], [5.65, 7.71, 2.18], [13.13, 9.32, 0.06], [12.79, 8.33, 3.55], [2.45, 7.71, 4.25], [1.43, 3.52, 13.69], [12.45, 1.23, 13.75], [0.87, 3.22, 6.55], [11.82, 7.89, 1.37], [9.68, 1.32, 8.84], [7.05, 11.38, 2.19], [7.88, 2.17, 11.96], [11.36, 8.47, 7.55], [5.59, 10.22, 12.23], [6.6, 14.54, 9.51], [4.68, 2.3, 0.51], [10.09, 10.38, 7.16], [4.24, 6.64, 10.81], [5.3, 6.42, 7.09], [9.97, 12.82, 4.54], [12.98, 1.35, 11.49], [2.1, 1.88, 12.15], [0.14, 2.61, 8.71], [9.73, 6.77, 7.88], [1.08, 11.98, 4.84], [14.62, 5.59, 11.03], [10.43, 13.18, 2.29], [14.07, 12.92, 0.44], [13.9, 10.62, 7.79], [13.43, 4.36, 9.41], [8.95, 6.4, 3.52], [8.49, 3.46, 0.41], [9.06, 10.13, 10.62], [6.35, 11.47, 8.16], [5.89, 1.09, 11.4], [11.74, 2.46, 2.03], [14.43, 0.51, 0.13], [6.66, 3.46, 8.76], [10.78, 9.72, 12.18], [5.46, 7.28, 14.52], [3.61, 9.98, 1.3], [12.21, 6.32, 4.53], [1.17, 6.9, 0.86], [10.16, 11.63, 9.16], [4.76, 2.26, 4.46], [3.26, 1.25, 9.07], [2.82, 4.52, 6.88], [4.95, 4.58, 11.67], [1.89, 6.29, 8.22], [1.52, 2.68, 3.04], [12.22, 13.93, 10.67], [8.98, 6.45, 10.07], [12.8, 0.69, 4.8], [13.86, 4.78, 3.82], [8.73, 5.64, 14.31], [8.74, 13.22, 12.05], [10.35, 3.48, 5.9], [3.65, 13.46, 6.71], [0.08, 7.94, 13.74], [10.37, 4.83, 11.13], [13.16, 4.28, 1.64], [11.63, 14.66, 8.53], [3.28, 12.57, 11.02], [6.6, 5.84, 3.19], [10.81, 5.78, 13.23], [5.31, 0.33, 1.66], [8.83, 8.61, 4.27]]}}, "density": {"method": "The volume that r²SCAN+rVV10 gave in our DFT code, after its own quench.", "known_error": "It wasn't checked against measurements of glasses with Sb or Te.", "g_per_cm3": 4.52}, "thermal_conductivity": {"method": "Calculated by the harmonic theory of Allen and Feldman, in r²SCAN+rVV10 without spin, by our plane-wave PAW DFT code. That relaxed the cell's atoms again at its volume, to 0.003 eV/Å, and found its force constants by perturbation theory, at 300 eV and Γ. They were interpolated to 4×4×4 wavevectors, with the long-ranged forces of the Born charges. A mode's diffusivity sums its couplings to the others by the heat flux, and we gave that sum's delta function a Gaussian's standard deviation of 0.32 meV, which is four spacings of the lower half of the modes. The modes have Bose–Einstein statistics, and the structure is frozen at every temperature. Anharmonicity, the long free paths of sound waves, any electrons' heat and a film's interfaces are left out.", "known_error": "It usually reads low, and it failed its check on changes. For about 35 chalcogenide glasses and films at room temperature, it gave a median of about 0.75 of the measured value, and 0.6 to 1.15 for eight in ten. Most bulk selenides read about 0.7, as did Ge₂Sb₂Te₅, the best-measured film, while one laboratory's films and two Te-rich glasses mostly read high. It followed the changes among bulk Ge–Ga–Se glasses, but among like tellurides it did worse than assuming none. Other temperatures are unchecked, and many such glasses soften or crystallise below 600 K. Those checks were on cells that learned potentials had cooled, and none has tested cells that DFT cooled.", "at_300_k_w_per_m_k": 0.115, "along_x_y_and_z_at_300_k_w_per_m_k": [0.119, 0.114, 0.113], "by_temperature_w_per_m_k": {"100 K": 0.108, "150 K": 0.112, "200 K": 0.114, "250 K": 0.115, "300 K": 0.115, "400 K": 0.116, "500 K": 0.116, "600 K": 0.116}}, "dielectric_response": {"method": "Perturbation theory in r²SCAN+rVV10 by our DFT code, on one shifted k-point, with the ions' part from the harmonic modes at Γ. One soft mode can dominate that part in a cell.", "known_error": "These weren't checked against measurements, and defect levels in a quenched cell's gap can inflate them. In 99 chalcogenide cells the electronic constant was a median 6% above that of a method in VASP, and the static one 9%.", "electronic_dielectric_constant": 7.78, "static_dielectric_constant": 9.9, "mean_born_charges_e": {"Sb": 2.46, "Se": -0.32}}, "run_times": ["r²SCAN+rVV10 relaxation, perturbation theory with a field and Allen–Feldman sums in our DFT code (103 atoms): 6,878 s on 16 vCPUs (Intel Xeon)."]}